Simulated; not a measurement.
{"formula": "La3Mg4In4", "space_group": "Immm", "property": "orbital make-up of the electronic states", "method": {"name": "r²SCAN, with Löwdin's projections of the states", "program": "our DFT code", "known_error": "In our tests on 61 crystals, our DFT code and VASP agreed within 0.05 eV on a centre and 1 point on a share nine times in ten, but another choice of orbitals often changes a share by 10 to 60% of itself, and typically moves a centre by 0.1 eV, or by 0.3 for an early metal's d and 0.7 for a metal's p."}, "notes": ["Our DFT code projects the states on free atoms' orbitals, made orthogonal by Löwdin's method, and our own script averages over energy, so counts and shares are approximate.", "A shell's centre is the mean energy of the middle 80% of its filled states, over all its element's atoms, and its marks are the means around their 10% and 90% points. Its count includes its share of the bonds, so a formally empty shell has one too.", "Energies are from the Fermi level, and states are counted down to −12 eV, or −17 for La 5d, In 5s and In 5p. A shell may have gaps between its marks, so its centre is a mean and needn't be a level. Weight in a distant band can pull a mark far out, and the centre too.", "Densities of states are of both spins, and are converged to about 5%, except beside narrow peaks and in dips. Those at the Fermi level are averaged over about 0.1 eV, so beside a steep edge they take in its tail.", "The rest of the states lies in shells that aren't named, such as most elements' outer s, or in no orbital, as between the atoms. Most metals' empty p shells aren't projected on, so their neighbours' counts and shares take in part of that weight.", "The d shell of La is wide enough to take in part of the neighbours' states, so its weight in the filled states and at the Fermi level can be too high.", "The f shell of La is empty in the free atom, so its count is mixed in from other states, and its weight in the filled states and at the Fermi level depends much on the projection.", "These states are calculated without spin–orbit coupling, which would split In 5p."], "structure": {"cell": {"a": 4.863, "b": 7.7, "c": 16.102}, "sites": [["La", "2a", 0, 0, 0], ["La", "4j", 0.5, 0, 0.3766], ["Mg", "8l", 0, 0.3057, 0.3289], ["In", "4h", 0, 0.1905, 0.5], ["In", "4i", 0, 0, 0.2168]], "relaxed_in": "r²SCAN", "starting_structure": "a calculated one from the Alexandria database"}, "values": {"filled_shells": {"La 5d": {"electrons_per_atom": 2.2, "centre_eV": -1.47, "lower_mark_eV": -5.0, "upper_mark_eV": -0.3}, "La 4f": {"electrons_per_atom": 0.1, "centre_eV": -0.95, "lower_mark_eV": -3.1, "upper_mark_eV": -0.2}, "In 5s": {"electrons_per_atom": 1.3, "centre_eV": -5.49, "lower_mark_eV": -6.7, "upper_mark_eV": -2.7}, "In 5p": {"electrons_per_atom": 2.9, "centre_eV": -1.5, "lower_mark_eV": -3.8, "upper_mark_eV": -0.4}}, "states_at_the_fermi_level_per_eV_per_atom": 0.32, "mean_states_per_eV_per_atom_in_ranges_from_the_fermi_level": {"−1.5 to 0 eV": 0.76, "−0.3 to 0 eV": 0.47, "0 to 0.3 eV": 0.22, "0 to 1.5 eV": 0.53}, "shares_at_the_fermi_level_percent": {"La 5d": 47, "In 5p": 38, "La 4f": 5, "In 5s": 2, "the rest": 8}, "states_at_the_fermi_level_per_eV_per_atom_of_its_element": {"La 5d": 0.56, "La 4f": 0.059, "In 5s": 0.015, "In 5p": 0.34}}, "ground_state": {"method": "r²SCAN", "program": "our DFT code", "energy_above_hull_meV_per_atom": 0, "magnetic_order": "none"}, "notes_on_the_results": {"notes": ["Within 1.5 eV of the Fermi level the density of states, per eV and atom and averaged over about 0.1 eV, is highest (1.18) at −0.70 eV. It stays above half of that from −1.28 to −0.23 eV. Within 1.5 eV of the Fermi level it is lowest (0.17) at +0.30 eV."]}, "run_times": {"this_property": ["Our DFT code, r²SCAN single point with density of states (11 atoms, 8×8×8 k-mesh, 14×14×14 k-mesh for the density of states): 66 s on 16 vCPUs (AMD EPYC)."]}}